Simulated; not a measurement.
{"formula": "Zn3NF3", "space_group": "Pm-3m", "property": "band gap", "method": {"name": "HSE06, without phonons or spin–orbit coupling, but for the values that name the coupling", "program": "dft", "known_error": "In our tests on 150 semiconductors to which it gave 1 to 4 eV, HSE06 missed the measured gap by 0.3 eV on average, and was up to about 1 eV too narrow in ionic ones."}, "values": {"band_gap_eV": 2.95, "gap_type": "indirect", "valence_top_at": "R", "conduction_bottom_at": "Γ", "least_direct_gap_eV": 4.49, "least_direct_gap_at": "Γ", "band_gap_with_spin_orbit_eV": 2.92}, "structure": {"cell": {"a": 4.242}, "sites": [["Zn", "3c", 0, 0.5, 0.5], ["N", "1b", 0.5, 0.5, 0.5], ["F", "3d", 0.5, 0, 0]], "relaxed_in": "r²SCAN", "starting_structure": "a calculated one from the Alexandria database"}, "ground_state": {"method": "r²SCAN", "program": "dft", "energy_above_hull_meV_per_atom": 50, "band_gap_eV": 1.81, "magnetic_order": "none"}, "notes_on_the_results": {"notes": ["The gap with spin–orbit coupling is HSE06's, less the 0.03 eV that the coupling takes from the gap in r²SCAN on this structure.", "The remaining notes are on the crystal's structure and ground state.", "The crystal lies 50 meV per atom above another structure of this formula, one from our own calculations in space group P-3m1."]}, "run_times": {"this_property": ["HSE06 single point with band energies (7 atoms, 108 k-points, bands at 1 k-point): 9 s on 16 vCPUs (AMD EPYC).", "r²SCAN+SOC single point with band energies (7 atoms, 108 k-points, with a search for the band edges over many further k-points): 5 s on 16 vCPUs (AMD EPYC).", "Together these used 3.7 vCPU-minutes.", "Of these, the runs added for a study of the band edges with spin–orbit coupling (methods run: r²SCAN+SOC) used 80 vCPU-seconds.", "A calculation may also rest on runs that weren't added for it."]}}